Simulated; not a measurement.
{"formula": "RuRh5Ga6", "space_group": "Immm", "property": "relaxed structure and formation energy", "method": {"name": "r²SCAN", "program": "dft", "known_error": "On alloys and other crystals with few anions or none in our tests, it missed measured formation enthalpies by 0.05 eV per atom and volumes by 1.5% on average. Its competing phases and elements may have used any of our builds. Put on one zero, their energies agreed within 0.13 meV per atom in nine of ten, but about one magnetic run in fifty ended in another state."}, "notes": ["A learned potential took the relaxation's first steps, and DFT finished it. No distortion of lower symmetry was looked for, except any that an order of spins or orbitals brings, so the crystal may be unstable against one.", "The hull is built from a list of measured and predicted phases of these elements, in the same method. Most of those were relaxed by a learned potential and then loosely by DFT, which in a few left the potential's cell as it was.", "In our tests the cohesive energies of 22 transition metals missed by 0.4 eV per atom on average, and a compound carries its elements' errors in proportion.", "The states at the Fermi level are averaged over about 0.1 eV.", "A label such as Rh1 counts that element's sites, in the structure's order.", "The formation energy is relative to hcp Ru, fcc Rh and α-Ga.", "Our list of phases has no other structure of this formula, so none was compared."], "values": {"formation_energy_eV_per_atom": -0.695, "energy_above_hull_meV_per_atom": 0, "cohesive_energy_eV_per_atom": 4.91, "band_gap_eV": 0.0, "states_at_fermi_level_per_eV_per_atom": 0.17, "unenhanced_sommerfeld_coefficient_mJ_per_K2_per_mol_of_atoms": 0.4, "density_g_per_cm3": 10.6, "volume_Å3_per_atom": 13.49, "magnetic_order": "none", "dimensions_of_bonding": 3, "is_polar": false, "nearest_neighbours_Å": {"Ru–Ga": 2.58, "Rh–Ga": 2.59}, "neighbours": {"Ru": "8 Ga (4 at 2.58 and 4 at 2.59 Å) and 6 Rh (2 at 3.00 and 4 at 3.02 Å)", "Rh1": "8 Ga (4 at 2.59 and 4 at 2.61 Å), 4 Rh at 3.00 Å and 2 Ru at 3.00 Å", "Rh2": "8 Ga (4 at 2.60 and 4 at 2.61 Å) and 6 Rh (2 at 2.97 and 4 at 3.00 Å)", "Rh3": "8 Ga (6 at 2.59 and 2 at 2.62 Å), 4 Rh (2 at 2.97 and 2 at 3.00 Å) and 2 Ru at 3.02 Å", "Ga1": "2 Ru at 2.59 Å, 6 Rh (4 at 2.61 and 2 at 2.62 Å) and 6 Ga (1 at 2.96, 4 at 2.99 and 1 at 3.04 Å)", "Ga2": "1 Ru at 2.58 Å, 7 Rh (4 at 2.59, 2 at 2.60 and 1 at 2.61 Å) and 6 Ga (1 at 2.98, 2 at 2.99 and 3 at 3.02 Å)"}, "lowest_mixture_of_other_formulas": [{"formula": "RuRh3Ga4", "space_group": "P4/mmm", "share_of_atoms": 0.667, "formation_energy_eV_per_atom": -0.673, "structure_is_from": "Alexandria"}, {"formula": "RhGa", "space_group": "Pm-3m", "share_of_atoms": 0.333, "formation_energy_eV_per_atom": -0.727, "structure_is_from": "the Materials Project"}], "energy_above_that_mixture_meV_per_atom": -4}, "structure": {"cell": {"a": 4.238, "b": 6.008, "c": 12.717}, "sites": [["Ru", "2a", 0, 0, 0], ["Rh", "2d", 0.5, 0, 0.5], ["Rh", "4i", 0, 0, 0.3334], ["Rh", "4j", 0.5, 0, 0.1697], ["Ga", "4h", 0, 0.2533, 0.5], ["Ga", "8l", 0, 0.2483, 0.1654]], "relaxed_in": "r²SCAN", "before_relaxation": {"source": "a calculated one from the Alexandria database", "space_group": "Immm", "cell": {"a": 4.288, "b": 6.075, "c": 12.862}, "sites": [["Ru", "2a", 0, 0, 0], ["Rh", "2d", 0.5, 0, 0.5], ["Rh", "4i", 0, 0, 0.3336], ["Rh", "4j", 0.5, 0, 0.1699], ["Ga", "4h", 0, 0.2538, 0.5], ["Ga", "8l", 0, 0.2481, 0.1653]]}}, "notes_on_the_results": {"notes": ["The relaxed crystal is itself among the listed phases, one from Alexandria.", "No lower state came from starting with parallel spins."]}, "run_times": {"relaxation_and_ground_state": ["The learned potential PET-MAD, first guess at the structure, which DFT may not use (12 atoms): 14 s on 4 vCPUs (AMD EPYC).", "r²SCAN single point, 5 runs (12 atoms): from 11 s (192 k-points, light settings) to 25 s (540 k-points) on 4 vCPUs (AMD EPYC), summing to 98 s.", "r²SCAN relaxation (12 atoms, 243 k-points, 4 steps): 11 s on 16 vCPUs (AMD EPYC).", "r²SCAN single point with band energies (12 atoms, 243 k-points, bands at 210 k-points): 14 s on 16 vCPUs (AMD EPYC).", "Together these used 14 vCPU-minutes."]}}